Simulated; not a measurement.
{"formula": "NaLi2AcAs2", "space_group": "P-3m1", "property": "effective masses", "method": {"name": "r²SCAN without spin–orbit coupling or phonons, as the bare bands' conductivity masses, averaged over each edge's carriers at 300 K", "program": "The DFT code and BoltzTraP2 26.3.1", "known_error": "In our tests against HSE06 with spin–orbit coupling, r²SCAN's mean masses were 8% off for the electrons of 12 semiconductors and 13% off for the holes of nine, which were mostly too light."}, "notes": ["A carrier's mass is the harmonic mean over directions.", "The distance to the next band is the least at one k-point, among the states within 0.1 eV of the edge.", "Spin–orbit coupling on its heavy atoms can change the masses markedly.", "The remaining notes are on the crystal's structure and ground state.", "The gap in r²SCAN is typically 20 to 30% too narrow, by our tests."], "values": {"electron_mass_mₑ": 0.53, "electron_masses_by_direction_mₑ": {"in the ab plane": 0.4, "along c": 1.4}, "electron_density_of_states_mass_mₑ": 1.4, "effective_density_of_conduction_states_at_300_K_per_cm3": 4.3e+19, "conduction_bottom_at": "L", "distance_to_the_next_conduction_band_eV": 1.56, "hole_mass_mₑ": 0.54, "hole_masses_by_direction_mₑ": {"in the ab plane": 1.3, "along c": 0.24}, "hole_density_of_states_mass_mₑ": 0.94, "effective_density_of_valence_states_at_300_K_per_cm3": 2.3e+19, "valence_top_at": "Γ", "distance_to_the_next_valence_band_eV": 0.03}, "structure": {"cell": {"a": 4.514, "c": 7.414}, "sites": [["Na", "1a", 0, 0, 0], ["Li", "2d", "1/3", "2/3", 0.1451], ["Ac", "1b", 0, 0, 0.5], ["As", "2d", "1/3", "2/3", 0.7596]], "relaxed_in": "r²SCAN", "starting_structure": "a calculated one from the Alexandria database"}, "ground_state": {"method": "r²SCAN", "program": "dft", "energy_above_hull_meV_per_atom": 0, "magnetic_order": "none"}, "run_times": {"this_property": ["r²SCAN single point with band energies, 4 runs (6 atoms, 75 k-points): from 5 s (bands at 54 k-points) to 17 s (bands at 258 k-points) on 4 vCPUs (AMD EPYC), summing to 48 s.", "r²SCAN single point with band energies, 2 runs (6 atoms, 75 k-points, bands at 320 k-points): 7 to 8 s each on 16 vCPUs (AMD EPYC).", "BoltzTraP2, band interpolation and Boltzmann transport (6 atoms, 4 bands, 787 irreducible k-points): 32 s on 4 vCPUs (Intel Xeon).", "Together these used 9.3 vCPU-minutes."]}}